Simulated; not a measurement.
{"property": "formation energy and charge levels of a defect in a 2D semiconductor or insulator", "host": "monolayer HfS₂ (1T)", "formula": "HfS2", "defect": "Re on a site of Hf", "symbol": "Re_Hf", "series": ["Atoms on a site of Hf, in monolayer HfS₂, with what is put in changing", "Monolayers with Re on the site of a cation, with the host changing"], "method": "Plane-wave PAW DFT in our DFT code, on a free-standing monolayer that repeats only in its plane, with no symmetry and no vibrations. r²SCAN+rVV10 made 61 rough relaxations in a cell of 36 sites at one k-point, from different sites, remade bonds, random moves and net spins, and from the lowest neutral shapes among 120 relaxations in the learned potential PET-MAD and in another. r²SCAN+rVV10 relaxed the lowest few at each charge in the main cell of 108 sites at Γ, and HSE06, which has no dispersion here, relaxed the lowest few of those, and each charge's shape at the next. r²SCAN+rVV10 also tried HSE06's lowest. rev-vdW-DF2 relaxed only r²SCAN+rVV10's lowest, or failing that HSE06's. Each of these three functionals has its own lattice, which is held. Forces were brought under 0.025 eV/Å. The charges from −2 to +2 were tried. The screened hybrid is a single point on HSE06's structure. It is r²SCAN with a share of exact exchange that follows the sheet's calculated screening, from 10% at short range to 100% at long range. Spin–orbit coupling is only in the values that name it, which are single points with any moment along the normal. Each listed charge's lowest state in the main cell was tested by our DFT code's search for lower electronic states. A charged cell is corrected to a lone defect by our own form of the dielectric-slab correction (after Komsa and others, Phys. Rev. X 4, 031044), with r²SCAN+rVV10's static polarisabilities and the far atoms' potentials.", "lab_check_and_known_error": "This kind missed its lab check for levels, sites and ionisation energies, and passed it for the type of doping. The levels were measured by tunnelling in Mo and W dichalcogenides on substrates, while these sheets are free, and are themselves uncertain by 0.1 to 0.35 eV. With spin–orbit shifts added, HSE06's one-electron levels missed 21 measured depths by 0.30 eV on average (14% of the gap, against a mark of 10%), mostly by being shallower, and ordered 87% of clearly different pairs rightly. Its charge transition levels missed 12 by 0.29 eV (15%), the screened hybrid's by 0.27 (14%), and both ordered only 55% rightly. HSE06 had the measured type of doping in 24 of 26 cases, and the site, shape or spin in 10 of 14, some of them measured on thicker crystals, and two hosts' ionisation energies missed by 3% on average. Before doubtful measurements were set aside those were 25 of 29, 10 of 15 and, for three hosts, 6%. No formation energy was checked against a measurement. In r²SCAN+rVV10, and mostly in Mo and W dichalcogenides, a cell about twice as large moved formation energies and levels by 0.02 eV on average (under 1% of the mean energy or gap), though a shallow carrier's can move by 0.2. In that functional VASP repeated 49 formation energies to 0.02 eV on average (0.7% of their mean size), and 99 levels to under 0.01 eV (0.3% of the gap). In 59 cases from across this kind, a search with three times the starts found an HSE06 state that was over 0.1 eV lower (4% of a typical gap) at 10 of 195 charges, by up to 0.85 eV, though at none in a Mo or W dichalcogenide.", "definitions": "A defect counts as named while its guests stay near their sites and no other atom leaves its own by most of a bond. Other defects of the same atoms, such as swaps, weren't searched in full. Charge transition levels are thermodynamic, between the lowest shapes and spins found at each charge, and include the weakly screened energy of charging a sheet in vacuum. Of the band gaps, only the screened hybrid's and G₀W₀'s have that energy too, so a level just beyond another method's edge (a negative depth) can be inside a free sheet's gap. The screened hybrid's depths can be a few tenths of an eV too large, as its gap is mostly wider than G₀W₀'s and lacks spin–orbit coupling. A substrate or a dielectric would narrow the gap, and make donors and acceptors shallower. A carrier spreads over the cell if its mean weight on the outer half of the atoms is over 60% of that on all. A charge that is only such a carrier isn't counted, and a method that doesn't hold a charge has no value for its levels. A defect that is positive at mid-gap acts as a donor, and one that is negative as an acceptor, while a neutral one may still be a deep trap. There two charges are given where a level lies within 0.1 eV, and a neutral defect's spread carrier counts as given up. The screening length is 2π times the in-plane polarisability. One-electron levels are Kohn–Sham eigenvalues above that method's valence band, aligned by the far atoms with no charge correction. They're among the ten bands on either side of the last filled one, less those that spread over the cell. Without spin or spin–orbit coupling each holds two electrons. HSE06's solid reservoirs have r²SCAN+rVV10's cells, which are scaled to its own minimum unless they hold layers, chains or molecules. In a limit that is rich in one of the host's elements, the monolayer sets the other's, and no further compound is considered. A method in which the monolayer is unstable against its elements has no such limits. Heights count from the bent sheet, and nearest atoms are in Å from the defect's middle, with z along the normal. Moments are Hirshfeld's. A small v is a vacancy.", "notes": ["HSE06 suits metals poorly, so its formation energies that rest on metallic Re are less sure, though the levels don't rest on that. In HSE06, r²SCAN+rVV10 and rev-vdW-DF2 that metal has a cohesion of about 6.8, 8.0 and 8.1 eV an atom.", "Re_Hf(+1) has its Re 0.02 Å from the site in r²SCAN+rVV10, from which rev-vdW-DF2 starts, against HSE06's 0.14.", "In the screened hybrid the charge +2 is stable over less than 0.15 eV, which is within the method's error.", "In HSE06 the charge +1 is stable over less than 0.15 eV, which is within the method's error."], "host_values": {"lattice_constants_Å": {"HSE06": [3.649], "r²SCAN+rVV10": [3.633], "rev-vdW-DF2": [3.629]}, "bonds_in_HSE06_Å": {"Hf–S": [2.55]}, "band_gap_eV": {"HSE06": 2.18, "screened hybrid": 3.05, "r²SCAN+rVV10": 1.63, "rev-vdW-DF2": 1.22, "r²SCAN+rVV10 with spin–orbit coupling": 1.56, "G₀W₀ from r²SCAN, on HSE06's structure": 3.04}, "valence_band_from_the_vacuum_eV": {"HSE06": -7.06, "screened hybrid": -7.5, "r²SCAN+rVV10": -6.71, "rev-vdW-DF2": -6.52, "r²SCAN+rVV10 with spin–orbit coupling": -6.64}, "static_screening_length_in_r²SCAN+rVV10_Å": 101.8, "carriers_trapped_by_the_perfect_sheet": {"about": "In the same cells and methods, the sheet with no defect was searched for a pair of holes or of electrons that traps itself, from joined atoms and broken bonds, and in HSE06 for a single carrier, from a few distortions. A positive depth means that they are lower trapped than in the band, and a negative one that the state is metastable. No barrier to trapping was calculated, and none of this was checked against a measurement.", "states": [{"carriers": "two holes", "structure_in_HSE06": "Of the host's atoms, these have drawn together: S–S from 3.65 to 2.09 Å. Of the host's atoms, these have drawn apart: Hf–S from 2.55 to 3.66 Å (×2). The sheet bends by 0.2 Å across the cell.", "transition": "(+2/0)", "above_the_valence_band_eV": {"HSE06": -0.27, "screened hybrid": 0.06, "r²SCAN+rVV10": -0.7}}]}, "formation_energy_eV_per_formula_unit": {"HSE06": -5.32, "r²SCAN+rVV10": -5.21, "rev-vdW-DF2": -4.72}}, "formation_energy_when_neutral_eV": {"from hcp Re and hcp Hf": {"HSE06": 4.63, "r²SCAN+rVV10": 4.88, "rev-vdW-DF2": 4.77}, "on the two limits": "They are lower bounds, since a guest's own compounds with the host's elements may form first, which can raise them by several eV.", "Hf-rich, with Re from hcp Re": {"HSE06": 4.63, "r²SCAN+rVV10": 4.88, "rev-vdW-DF2": 4.77}, "S-rich, with Re from hcp Re": {"HSE06": -0.68, "r²SCAN+rVV10": -0.33, "rev-vdW-DF2": 0.06}}, "charge_with_the_Fermi_level_at_mid_gap": {"HSE06": "0", "screened hybrid": "0", "r²SCAN+rVV10": "0", "rev-vdW-DF2": "0"}, "charges_stable_within_the_gap": {"HSE06": [1, 0, -1], "screened hybrid": [2, 1, 0, -1, -2]}, "charge_transition_levels": [{"transition": "(+2/+1)", "from_the_vacuum_eV": {"HSE06": -7.31, "screened hybrid": -7.31, "r²SCAN+rVV10": -7.16, "rev-vdW-DF2": -6.92, "r²SCAN+rVV10 with spin–orbit coupling": -7.18}, "above_the_valence_band_eV": {"HSE06": -0.25, "screened hybrid": 0.18, "r²SCAN+rVV10": -0.45, "rev-vdW-DF2": -0.4, "r²SCAN+rVV10 with spin–orbit coupling": -0.54}, "below_the_conduction_band_eV": {"HSE06": 2.43, "screened hybrid": 2.87, "r²SCAN+rVV10": 2.08, "rev-vdW-DF2": 1.62, "r²SCAN+rVV10 with spin–orbit coupling": 2.1}, "notes_on_the_results": {"caution": ["In HSE06 and the screened hybrid the perfect sheet's own level for trapped holes is deeper than this one or within 0.2 eV of it, so in this step the defect holds them little better, if at all."]}}, {"transition": "(+1/0)", "from_the_vacuum_eV": {"HSE06": -7.02, "screened hybrid": -7.03, "r²SCAN+rVV10": -6.79, "rev-vdW-DF2": -6.58, "r²SCAN+rVV10 with spin–orbit coupling": -6.75}, "above_the_valence_band_eV": {"HSE06": 0.04, "screened hybrid": 0.46, "r²SCAN+rVV10": -0.08, "rev-vdW-DF2": -0.06, "r²SCAN+rVV10 with spin–orbit coupling": -0.11}, "below_the_conduction_band_eV": {"HSE06": 2.14, "screened hybrid": 2.59, "r²SCAN+rVV10": 1.71, "rev-vdW-DF2": 1.28, "r²SCAN+rVV10 with spin–orbit coupling": 1.68}}, {"transition": "(0/-1)", "from_the_vacuum_eV": {"HSE06": -5.15, "screened hybrid": -5.16, "r²SCAN+rVV10": -5.2, "rev-vdW-DF2": -5.47, "r²SCAN+rVV10 with spin–orbit coupling": -5.21}, "above_the_valence_band_eV": {"HSE06": 1.91, "screened hybrid": 2.33, "r²SCAN+rVV10": 1.51, "rev-vdW-DF2": 1.05, "r²SCAN+rVV10 with spin–orbit coupling": 1.43}, "below_the_conduction_band_eV": {"HSE06": 0.28, "screened hybrid": 0.72, "r²SCAN+rVV10": 0.12, "rev-vdW-DF2": 0.17, "r²SCAN+rVV10 with spin–orbit coupling": 0.13}}, {"transition": "(-1/-2)", "from_the_vacuum_eV": {"HSE06": -4.65, "screened hybrid": -4.68, "r²SCAN+rVV10": -4.74, "rev-vdW-DF2": -5.03, "r²SCAN+rVV10 with spin–orbit coupling": -4.74}, "above_the_valence_band_eV": {"HSE06": 2.41, "screened hybrid": 2.81, "r²SCAN+rVV10": 1.97, "rev-vdW-DF2": 1.49, "r²SCAN+rVV10 with spin–orbit coupling": 1.9}, "below_the_conduction_band_eV": {"HSE06": -0.23, "screened hybrid": 0.24, "r²SCAN+rVV10": -0.34, "rev-vdW-DF2": -0.27, "r²SCAN+rVV10 with spin–orbit coupling": -0.34}}], "agreement_of_the_methods": "HSE06, r²SCAN+rVV10 and rev-vdW-DF2 agree on the sign of the formation energy from the elements, and span 0.25 eV, or 5% of the largest. HSE06, screened hybrid, r²SCAN+rVV10 and rev-vdW-DF2 agree on its charge at mid-gap. From the vacuum, the 4 functionals' (+2/+1) levels span 0.39 eV, or 18% of HSE06's gap. From the vacuum, the 4 functionals' (+1/0) levels span 0.45 eV, or 21% of HSE06's gap. From the vacuum, the 4 functionals' (0/-1) levels span 0.32 eV, or 15% of HSE06's gap. From the vacuum, the 4 functionals' (-1/-2) levels span 0.38 eV, or 17% of HSE06's gap.", "states": [{"charge": 2, "method": "HSE06", "net_spin_μB": 1, "structure": "One Re lies 0.36 Å along the normal and 0.28 Å sideways from a site of Hf, with 6 S at 2.16, 2.33 (×2), 2.40 (×2) and 2.80 Å and 4 Hf at 3.58 (×2) and 3.72 (×2) Å. Around a taken site of Hf, S–S has closed from 3.65 to 3.20 Å.", "largest_moments_μB": ["Re 0.79", "S 0.05", "S 0.05"], "Bader_charges_e": ["Re +1.52"], "one_electron_levels_in_the_gap_eV": {"HSE06": ["1.04 (×2): up, empty, 53% on S, 38% on Re, 10% on Hf", "1.35 (×2): down, empty, 48% on S, 41% on Re, 11% on Hf", "1.47: down, empty, 50% on Re, 38% on S, 12% on Hf"], "r²SCAN+rVV10 with spin–orbit coupling": ["0.38: empty", "0.44: empty", "0.65: empty", "0.79: empty", "0.93: empty"]}, "charge_correction_eV": 1.88, "nearest_atoms": ["Re 0.00 0.00 -0.34", "S 0.00 -1.78 -1.56", "S 1.60 -0.68 1.31", "S -1.60 -0.68 1.31", "S -1.68 1.27 -1.34", "S 1.68 1.27 -1.34", "S 0.00 2.21 1.39", "Hf -1.95 -2.96 0.14", "Hf 1.95 -2.96 0.15", "Hf -1.77 3.47 0.16", "Hf 1.77 3.47 0.17", "Hf 3.69 0.28 0.03", "Hf -3.69 0.28 0.03"]}, {"charge": 1, "method": "HSE06", "net_spin_μB": 2, "structure": "One Re lies 0.08 Å along the normal and 0.12 Å sideways from a site of Hf, with 6 S at 2.30, 2.37, 2.41, 2.45 (×2) and 2.52 Å and 6 Hf at 3.57, 3.59, 3.63, 3.67, 3.71 and 3.74 Å.", "largest_moments_μB": ["Re 1.52", "S 0.09", "S 0.08", "S 0.06"], "Bader_charges_e": ["Re +1.52"], "one_electron_levels_in_the_gap_eV": {"HSE06": ["0.78: up, empty, 49% on S, 42% on Re, 9% on Hf", "1.47: down, empty, 47% on Re, 39% on S, 13% on Hf", "1.81 (×2): down, empty, 41% on Re, 38% on S, 22% on Hf"], "r²SCAN+rVV10 with spin–orbit coupling": ["0.16: empty", "0.80: empty", "1.15 (×2): empty"]}, "charge_correction_eV": 0.47, "nearest_atoms": ["Re 0.00 0.00 -0.06", "S -0.06 -1.87 -1.40", "S 1.68 -0.81 1.40", "S -1.72 1.11 -1.33", "S 0.00 2.07 1.38", "S -1.73 -0.89 1.43", "S 1.70 1.09 -1.44", "Hf 1.83 -3.06 0.07", "Hf -1.89 -3.05 0.10", "Hf 1.78 3.25 -0.02", "Hf -1.82 3.27 0.08", "Hf 3.63 0.14 -0.07", "Hf -3.66 0.11 0.07"]}, {"charge": 0, "method": "HSE06", "net_spin_μB": 3, "structure": "One Re lies on a site of Hf, with 6 S at 2.45 Å and 6 Hf at 3.61 Å.", "largest_moments_μB": ["Re 2.20", "S 0.09", "S 0.09", "S 0.09", "S 0.09", "S 0.09", "S 0.09"], "Bader_charges_e": ["Re +1.42"], "one_electron_levels_in_the_gap_eV": {"HSE06": ["2.06: down, empty, 41% on Hf, 40% on S, 19% on Re", "2.10 (×2): down, empty, 40% on Hf, 40% on S, 20% on Re"], "r²SCAN+rVV10 with spin–orbit coupling": ["0.07: filled", "1.37 (×2): empty", "1.45: empty"]}, "nearest_atoms": ["Re 0.00 0.00 0.01", "S 1.74 1.00 -1.40", "S 0.00 -2.00 -1.41", "S -1.74 1.00 -1.41", "S 1.73 -1.00 1.42", "S -1.74 -1.00 1.42", "S 0.00 2.01 1.42", "Hf 3.61 0.00 0.01", "Hf -1.80 3.12 0.01", "Hf 1.80 -3.12 0.01", "Hf -1.81 -3.12 0.01", "Hf 1.80 3.13 0.01", "Hf -3.61 0.00 0.01"]}, {"charge": -1, "method": "HSE06", "net_spin_μB": 2, "structure": "One Re lies on a site of Hf, with 6 S at 2.46 (×2) and 2.49 (×4) Å and 6 Hf at 3.44 (×2) and 3.58 (×4) Å.", "largest_moments_μB": ["Re 1.55", "S 0.09", "S 0.09"], "Bader_charges_e": ["Re +1.19"], "one_electron_levels_in_the_gap_eV": {"HSE06": ["0.22 (×2): up, filled, 45% on S, 44% on Re, 10% on Hf", "0.55: up, filled, 47% on Re, 41% on S, 12% on Hf", "1.16: down, filled, 47% on Re, 36% on S, 17% on Hf", "2.14: down, empty, 46% on Hf, 41% on S, 13% on Re"], "r²SCAN+rVV10 with spin–orbit coupling": ["0.20: filled", "0.27: filled", "0.54: filled", "1.03: filled", "1.44: empty", "1.48: empty"]}, "charge_correction_eV": 0.47, "nearest_atoms": ["Re 0.00 0.00 0.00", "S 1.75 -1.01 1.40", "S -1.75 1.01 -1.40", "S 1.75 0.97 -1.48", "S 0.04 -2.00 -1.48", "S -0.04 2.01 1.48", "S -1.75 -0.97 1.48", "Hf -1.72 -2.97 0.00", "Hf 1.72 2.98 0.00", "Hf 1.80 -3.09 -0.05", "Hf 3.58 -0.01 -0.05", "Hf -1.80 3.10 0.05", "Hf -3.58 0.01 0.05"]}, {"charge": -2, "method": "HSE06", "net_spin_μB": 1, "structure": "One Re lies 0.28 Å sideways from a site of Hf, with 6 S at 2.43 (×2), 2.46, 2.54 (×2) and 2.60 Å and 6 Hf at 3.14 (×2), 3.55 (×2) and 3.73 (×2) Å.", "largest_moments_μB": ["Re 0.82", "S 0.05", "S 0.05"], "Bader_charges_e": ["Re +0.95"], "one_electron_levels_in_the_gap_eV": {"HSE06": ["0.56: up, filled, 50% on Re, 39% on S, 11% on Hf", "0.79: up, filled, 45% on Re, 38% on S, 17% on Hf", "0.82: up, filled, 46% on Re, 37% on S, 16% on Hf", "1.11 (×2): down, filled, 44% on Re, 36% on S, 20% on Hf"], "r²SCAN+rVV10 with spin–orbit coupling": ["0.46: filled", "0.65: filled", "0.77: filled", "0.92: filled", "1.06: filled", "1.48: empty"]}, "charge_correction_eV": 1.9, "nearest_atoms": ["Re 0.00 0.00 0.02", "S 1.89 -1.09 1.43", "S 0.18 -2.10 -1.40", "S 1.91 0.89 -1.40", "S -1.52 -1.18 1.51", "S 0.26 1.91 1.51", "S -1.58 0.91 -1.63", "Hf -1.46 2.78 -0.04", "Hf -3.14 -0.13 -0.04", "Hf 1.97 -3.16 0.03", "Hf 3.72 -0.12 0.03", "Hf 2.00 2.94 0.01", "Hf -1.55 -3.20 0.01"]}], "run_times": ["r²SCAN+rVV10 single point in our DFT code (36 atoms): 14 s on 4 vCPUs (AMD EPYC).", "r²SCAN+rVV10 rough relaxations of the search, up to eight in turn, in our DFT code, 17 runs (36 atoms): 44 to 1,189 s each on 4 vCPUs (AMD EPYC, Intel Xeon).", "relaxations with a learned potential, and not DFT (36 atoms): 7 s on one shared H100.", "relaxations with the learned potential PET-MAD, and not DFT (36 atoms): 105 s on 16 vCPUs (AMD EPYC).", "r²SCAN+rVV10 single point in our DFT code, 7 runs (108 atoms): 43 to 128 s each on 16 vCPUs (AMD EPYC).", "r²SCAN+rVV10 relaxation in our DFT code, 8 runs (108 atoms): 145 to 380 s each on 16 vCPUs (AMD EPYC).", "HSE06 single point in our DFT code (108 atoms): 17 s on one H200.", "HSE06 relaxation in our DFT code, 10 runs (108 atoms): 19 to 66 s each on one H200.", "HSE06 relaxation in our DFT code, 3 runs (108 atoms): 17 to 23 s each on one H100.", "HSE06 search for a lower electronic state in our DFT code, 5 runs (108 atoms): 32 to 58 s each on one H200.", "r²SCAN+rVV10 search for a lower electronic state in our DFT code, 5 runs (108 atoms): 231 to 415 s each on 16 vCPUs (AMD EPYC).", "screened hybrid single point in our DFT code (108 atoms): 38 s on one H200.", "screened hybrid single point with a search for a lower electronic state in our DFT code, 5 runs (108 atoms): 86 to 134 s each on one H200.", "rev-vdW-DF2 single point in our DFT code (108 atoms): 30 s on 16 vCPUs (AMD EPYC).", "rev-vdW-DF2 relaxation with a search for a lower electronic state in our DFT code, 5 runs (108 atoms): 153 to 353 s each on 16 vCPUs (AMD EPYC).", "r²SCAN+rVV10 spin–orbit single point in our DFT code (108 atoms): 22 s on one H100.", "r²SCAN+rVV10 spin–orbit single point with a search for a lower electronic state in our DFT code, 5 runs (108 atoms): 30 to 47 s each on one H200."]}